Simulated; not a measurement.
{"formula": "Tb2Ni2Al", "space_group": "Immm", "property": "orbital make-up of the electronic states", "method": {"name": "r²SCAN, with Löwdin's projections of the states", "program": "our DFT code", "known_error": "In our tests on 61 crystals, our DFT code and VASP agreed within 0.05 eV on a centre and 1 point on a share nine times in ten, but another choice of orbitals often changes a share by 10 to 60% of itself, and typically moves a centre by 0.1 eV, or by 0.3 for an early metal's d and 0.7 for a metal's p."}, "notes": ["Our DFT code projects the states on free atoms' orbitals, made orthogonal by Löwdin's method, and our own script averages over energy, so counts and shares are approximate.", "A shell's centre is the mean energy of the middle 80% of its filled states, over all its element's atoms, and its marks are the means around their 10% and 90% points. Its count includes its share of the bonds, so a formally empty shell has one too.", "Energies are from the Fermi level, and states are counted down to −12 eV, or −17 for Tb 5d and Al 3p. A shell may have gaps between its marks, so its centre is a mean and needn't be a level. Weight in a distant band can pull a mark far out, and the centre too.", "Densities of states are of both spins, and are converged to about 5%, except beside narrow peaks and in dips. Those at the Fermi level are averaged over about 0.1 eV, so beside a steep edge they take in its tail.", "The rest of the states lies in shells that aren't named, such as most elements' outer s, or in no orbital, as between the atoms. Most metals' empty p shells aren't projected on, so their neighbours' counts and shares take in part of that weight.", "The d shell of Tb is wide enough to take in part of the neighbours' states, so its weight in the filled states and at the Fermi level can be too high.", "The remaining notes are on the crystal's structure and ground state.", "Tb is calculated as trivalent, with its 4f electrons held in the core, so their moment and levels are left out. Its PAW file is pslibrary's, regenerated with an added f projector that was set by agreement with VASP."], "caution": "The crystal's structure or ground state is in some doubt; see the notes after the results.", "values": {"filled_shells": {"Tb 5d": {"electrons_per_atom": 2.2, "centre_eV": -2.24, "lower_mark_eV": -4.8, "upper_mark_eV": -0.4}, "Ni 3d": {"electrons_per_atom": 8.9, "centre_eV": -2.01, "lower_mark_eV": -2.9, "upper_mark_eV": -1.1}, "Al 3p": {"electrons_per_atom": 2.4, "centre_eV": -2.5, "lower_mark_eV": -4.6, "upper_mark_eV": -0.3}}, "states_at_the_fermi_level_per_eV_per_atom": 0.57, "mean_states_per_eV_per_atom_in_ranges_from_the_fermi_level": {"−1.5 to 0 eV": 0.85, "−0.3 to 0 eV": 0.73, "0 to 0.3 eV": 0.65, "0 to 1.5 eV": 0.81}, "shares_at_the_fermi_level_percent": {"Tb 5d": 37, "Ni 3d": 32, "Al 3p": 21, "the rest": 10}, "states_at_the_fermi_level_per_eV_per_atom_of_its_element": {"Tb 5d": 0.53, "Ni 3d": 0.45, "Al 3p": 0.6}}, "structure": {"cell": {"a": 4.171, "b": 5.369, "c": 8.31}, "sites": [["Tb", "4i", 0, 0, 0.298], ["Ni", "4g", 0, 0.2651, 0], ["Al", "2b", 0, 0.5, 0.5]], "relaxed_in": "r²SCAN", "starting_structure": "a calculated one from the Materials Project"}, "ground_state": {"method": "r²SCAN", "program": "our DFT code", "energy_above_hull_meV_per_atom": 0, "magnetic_order_without_4f_moments": "none"}, "notes_on_the_results": {"notes": ["Within 1.5 eV of the Fermi level the density of states, per eV and atom and averaged over about 0.1 eV, is highest (1.62) at −1.35 eV. Within 1.5 eV of the Fermi level it is lowest (0.55) at +0.10 eV.", "The remaining notes are on the crystal's structure and ground state.", "Learned potentials relaxed some other structures of this formula and put them higher, and DFT didn't calculate them, so one may still be lower."]}, "run_times": {"this_property": ["Our DFT code, r²SCAN single point with density of states (5 atoms, 11×11×11 k-mesh, 20×20×20 k-mesh for the density of states): 24 s on 16 vCPUs (AMD EPYC)."]}}